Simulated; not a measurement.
{"series": "Ions by the loss of CO from MCp(CO)2, in the gas", "what_changes": "the central atom, M", "about": "These values are gathered from the members' own records, and the series may have further members that aren't given here. A pair of members is compared in the methods that have both. The methods disagree on it if two put it in opposite orders, each by more than any stated margin, and it's otherwise too close to tell if one is within that margin. Signs are counted likewise. A percentage is null where the mean size is within the margin. Agreement between methods doesn't show that they're right.", "quantities": [{"quantity": "the threshold at 0 K of dissociative ionisation, in eV", "methods_and_checks": ["A threshold is the least energy that an electron has to bring for the parts at rest, with no barrier or resonance calculated, and a negative one means that the step gives out energy. Single points in PySCF, in a triple-zeta basis with diffuse functions (quadruple zeta for CCSD(T)), on ωB97X-D3(BJ) structures, with a shared spin–orbit shift and, unless the value is vertical, zero-point energy. A member may never have been made. Each ion has the lowest form that any start reached. Other isomers weren't searched for, and may lie lower. The check that follows covers only the members that are marked as within it. On 16 measured thresholds of dissociative ionisation (of halomethanes, three hydrides and three carbonyls), ωB97M-V is off by a mean of 0.25 eV (2.1%), which passes the limit of 3% that was set beforehand, as do its trends."], "members": [{"member": "e⁻ + MoCp(CO)2 → MoCp(CO)⁺ + CO + 2 e⁻", "note": "ωB97M-V lies 0.33 eV outside the other functionals' range for this value, so the main value is unsure. In smaller compounds of transition metals where it did so, CCSD(T) usually lay towards the others.", "ωB97M-V": 8.3, "PBE0-D3(BJ)": 8.62, "r²SCAN-D4": 8.83, "B2GP-PLYP-D3(BJ)": 8.69}, {"member": "e⁻ + WCp(CO)2 → WCp(CO)⁺ + CO + 2 e⁻", "note": "The methods disagree on the spin of WCp(CO)2: the doublet is lower in r²SCAN-D4 and B2GP-PLYP-D3(BJ), by up to 0.10 eV. The relaxed WCp(CO)2 is taken as the quartet in every method. ", "ωB97M-V": 8.84, "PBE0-D3(BJ)": 9.14, "r²SCAN-D4": 9.28, "B2GP-PLYP-D3(BJ)": 8.99}, {"member": "e⁻ + FeCp(CO)2 → FeCp(CO)⁺ + CO + 2 e⁻", "note": "The methods disagree on the spin of FeCp(CO)⁺: the triplet is lower in r²SCAN-D4, by up to 0.03 eV. The relaxed FeCp(CO)⁺ is taken as the quintet in every method. In the reference determinant of B2GP-PLYP-D3(BJ), FeCp(CO)2 is a mixture of spins (⟨S²⟩ is 1.00, against 0.75 for a pure doublet), which makes B2GP-PLYP-D3(BJ) less sure.", "ωB97M-V": 8.11, "PBE0-D3(BJ)": 8.4, "r²SCAN-D4": 9.38, "B2GP-PLYP-D3(BJ)": 9.11}, {"member": "e⁻ + RuCp(CO)2 → RuCp(CO)⁺ + CO + 2 e⁻", "note": "ωB97M-V lies 0.36 eV outside the other functionals' range for this value, so the main value is unsure. In smaller compounds of transition metals where it did so, CCSD(T) usually lay towards the others.", "ωB97M-V": 8.51, "PBE0-D3(BJ)": 8.94, "r²SCAN-D4": 9.19, "B2GP-PLYP-D3(BJ)": 8.88}, {"member": "e⁻ + CoCp(CO)2 → CoCp(CO)⁺ + CO + 2 e⁻", "note": "The methods disagree on the spin of CoCp(CO)⁺: the doublet is lower in r²SCAN-D4, by up to 0.11 eV. The relaxed CoCp(CO)⁺ is taken as the quartet in every method. ωB97M-V is 1.03 eV from CCSD(T) for this value, so the main value is unsure. Its own record has more doubts.", "ωB97M-V": 8.3, "PBE0-D3(BJ)": 8.63, "r²SCAN-D4": 9.53, "B2GP-PLYP-D3(BJ)": 10.32, "CCSD(T)": 9.34}, {"member": "e⁻ + RhCp(CO)2 → RhCp(CO)⁺ + CO + 2 e⁻", "note": "ωB97M-V lies 0.34 eV outside the other functionals' range for this value, so the main value is unsure. In smaller compounds of transition metals where it did so, CCSD(T) usually lay towards the others.", "ωB97M-V": 8.87, "PBE0-D3(BJ)": 9.21, "r²SCAN-D4": 9.43, "B2GP-PLYP-D3(BJ)": 9.42}, {"member": "e⁻ + IrCp(CO)2 → IrCp(CO)⁺ + CO + 2 e⁻", "note": "ωB97M-V lies 0.35 eV outside the other functionals' range for this value, so the main value is unsure. In smaller compounds of transition metals where it did so, CCSD(T) usually lay towards the others.", "ωB97M-V": 9.69, "PBE0-D3(BJ)": 10.04, "r²SCAN-D4": 10.2, "B2GP-PLYP-D3(BJ)": 10.13}], "agreement": {"margin": 0.05, "all methods": {"on_each_member's_sign": {"agree": 7, "disagree": 0}, "on_each_pair's_order": {"agree": 11, "disagree": 7, "too_close_to_tell": 3}}, "PBE0-D3(BJ) against ωB97M-V": {"on_each_member's_sign": {"agree": 7, "disagree": 0}, "on_each_pair's_order": {"agree": 19, "disagree": 0, "too_close_to_tell": 2}, "mean_difference": 0.337, "mean_absolute_difference_as_percent_of_the_mean_size": 3.9, "mean_absolute_difference_in_changes_between_members_as_percent_of_their_mean_size": 8.4}, "r²SCAN-D4 against ωB97M-V": {"on_each_member's_sign": {"agree": 7, "disagree": 0}, "on_each_pair's_order": {"agree": 12, "disagree": 6, "too_close_to_tell": 3}, "mean_difference": 0.746, "mean_absolute_difference_as_percent_of_the_mean_size": 8.6, "mean_absolute_difference_in_changes_between_members_as_percent_of_their_mean_size": 63.6}, "B2GP-PLYP-D3(BJ) against ωB97M-V": {"on_each_member's_sign": {"agree": 7, "disagree": 0}, "on_each_pair's_order": {"agree": 12, "disagree": 7, "too_close_to_tell": 2}, "mean_difference": 0.703, "mean_absolute_difference_as_percent_of_the_mean_size": 8.1, "mean_absolute_difference_in_changes_between_members_as_percent_of_their_mean_size": 109.5}}}, {"quantity": "the threshold at 0 K of dissociative attachment, with the electron on what remains, in eV", "methods_and_checks": ["A threshold is the least energy that an electron has to bring for the parts at rest, with no barrier or resonance calculated, and a negative one means that the step gives out energy. Single points in PySCF, in a triple-zeta basis with diffuse functions (quadruple zeta for CCSD(T)), on ωB97X-D3(BJ) structures, with a shared spin–orbit shift and, unless the value is vertical, zero-point energy. A member may never have been made. Each ion has the lowest form that any start reached. Other isomers weren't searched for, and may lie lower. Thresholds of attachment aren't checked against measurements."], "members": [{"member": "e⁻ + MoCp(CO)2 → MoCp(CO)⁻ + CO", "note": "The methods disagree on the spin of MoCp(CO)⁻: the singlet is lower in B2GP-PLYP-D3(BJ), by up to 0.10 eV. The relaxed MoCp(CO)⁻ is taken as the quintet in every method. The triplet of MoCp(CO)⁻ lies too close to its quintet to be sure of its spin.", "ωB97M-V": 1.17, "PBE0-D3(BJ)": 1.44, "r²SCAN-D4": 1.47, "B2GP-PLYP-D3(BJ)": 1.57}, {"member": "e⁻ + WCp(CO)2 → WCp(CO)⁻ + CO", "note": "The methods disagree on the spin of WCp(CO)2: the doublet is lower in r²SCAN-D4 and B2GP-PLYP-D3(BJ), by up to 0.10 eV. The relaxed WCp(CO)2 is taken as the quartet in every method. The methods disagree on the spin of WCp(CO)⁻: the triplet is lower in r²SCAN-D4, by up to 0.02 eV. The relaxed WCp(CO)⁻ is taken as the singlet in every method. Its own record has more doubts.", "ωB97M-V": 1.37, "PBE0-D3(BJ)": 1.57, "r²SCAN-D4": 1.56, "B2GP-PLYP-D3(BJ)": 1.28}, {"member": "e⁻ + FeCp(CO)2 → FeCp(CO)⁻ + CO", "note": "In the reference determinant of B2GP-PLYP-D3(BJ), FeCp(CO)2 is a mixture of spins (⟨S²⟩ is 1.00, against 0.75 for a pure doublet), which makes B2GP-PLYP-D3(BJ) less sure. In ωB97M-V, FeCp(CO)⁻ is a mixture of spins (⟨S²⟩ is 2.39, against 2.00 for a pure triplet), and no energy is corrected for that.", "ωB97M-V": 0.62, "PBE0-D3(BJ)": 0.77, "r²SCAN-D4": 1.11, "B2GP-PLYP-D3(BJ)": 1.35}, {"member": "e⁻ + RuCp(CO)2 → RuCp(CO)⁻ + CO", "ωB97M-V": 1.03, "PBE0-D3(BJ)": 1.24, "r²SCAN-D4": 1.27, "B2GP-PLYP-D3(BJ)": 1.12}, {"member": "e⁻ + CoCp(CO)2 → CoCp(CO)⁻ + CO", "note": "ωB97M-V is 0.55 eV from CCSD(T) for this value, so the main value is unsure. CCSD(T) is unsure, since its triples move it by 0.73 eV for this value. Its own record has more doubts.", "ωB97M-V": 0.28, "PBE0-D3(BJ)": 0.54, "r²SCAN-D4": 0.89, "B2GP-PLYP-D3(BJ)": 2.22, "CCSD(T)": 0.83}, {"member": "e⁻ + RhCp(CO)2 → RhCp(CO)⁻ + CO", "ωB97M-V": 0.68, "PBE0-D3(BJ)": 0.94, "r²SCAN-D4": 0.97, "B2GP-PLYP-D3(BJ)": 0.89}, {"member": "e⁻ + IrCp(CO)2 → IrCp(CO)⁻ + CO", "ωB97M-V": 1.28, "PBE0-D3(BJ)": 1.54, "r²SCAN-D4": 1.51, "B2GP-PLYP-D3(BJ)": 1.42}], "agreement": {"margin": 0.05, "all methods": {"on_each_member's_sign": {"agree": 7, "disagree": 0}, "on_each_pair's_order": {"agree": 9, "disagree": 12}}, "PBE0-D3(BJ) against ωB97M-V": {"on_each_member's_sign": {"agree": 7, "disagree": 0}, "on_each_pair's_order": {"agree": 20, "disagree": 0, "too_close_to_tell": 1}, "mean_difference": 0.23, "mean_absolute_difference_as_percent_of_the_mean_size": 25.0, "mean_absolute_difference_in_changes_between_members_as_percent_of_their_mean_size": 10.4}, "r²SCAN-D4 against ωB97M-V": {"on_each_member's_sign": {"agree": 7, "disagree": 0}, "on_each_pair's_order": {"agree": 18, "disagree": 1, "too_close_to_tell": 2}, "mean_difference": 0.336, "mean_absolute_difference_as_percent_of_the_mean_size": 36.5, "mean_absolute_difference_in_changes_between_members_as_percent_of_their_mean_size": 36.2}, "B2GP-PLYP-D3(BJ) against ωB97M-V": {"on_each_member's_sign": {"agree": 7, "disagree": 0}, "on_each_pair's_order": {"agree": 9, "disagree": 12}, "mean_difference": 0.489, "mean_absolute_difference_as_percent_of_the_mean_size": 56.0, "mean_absolute_difference_in_changes_between_members_as_percent_of_their_mean_size": 150.2}}}]}